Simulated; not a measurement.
{"formula": "LaMgNi2", "space_group": "P6_3/mmc", "property": "orbital make-up of the electronic states", "method": {"name": "r²SCAN, with Löwdin's projections of the states", "program": "our DFT code", "known_error": "In our tests on 61 crystals, our DFT code and VASP agreed within 0.05 eV on a centre and 1 point on a share nine times in ten, but another choice of orbitals often changes a share by 10 to 60% of itself, and typically moves a centre by 0.1 eV, or by 0.3 for an early metal's d and 0.7 for a metal's p."}, "notes": ["Our DFT code projects the states on free atoms' orbitals, made orthogonal by Löwdin's method, and our own script averages over energy, so counts and shares are approximate.", "A shell's centre is the mean energy of the middle 80% of its filled states, over all its element's atoms, and its marks are the means around their 10% and 90% points. Its count includes its share of the bonds, so a formally empty shell has one too.", "Energies are from the Fermi level, and states are counted down to −12 eV, or −17 for La 5d. A shell may have gaps between its marks, so its centre is a mean and needn't be a level. Weight in a distant band can pull a mark far out, and the centre too.", "Densities of states are of both spins, and are converged to about 5%, except beside narrow peaks and in dips. Those at the Fermi level are averaged over about 0.1 eV, so beside a steep edge they take in its tail.", "The rest of the states lies in shells that aren't named, such as most elements' outer s, or in no orbital, as between the atoms. Most metals' empty p shells aren't projected on, so their neighbours' counts and shares take in part of that weight.", "The d shell of La is wide enough to take in part of the neighbours' states, so its weight in the filled states and at the Fermi level can be too high.", "The f shell of La is empty in the free atom, so its count is mixed in from other states, and its weight in the filled states and at the Fermi level depends much on the projection."], "values": {"filled_shells": {"La 5d": {"electrons_per_atom": 2.6, "centre_eV": -2.06, "lower_mark_eV": -4.1, "upper_mark_eV": -0.4}, "La 4f": {"electrons_per_atom": 0.2, "centre_eV": -1.51, "lower_mark_eV": -2.7, "upper_mark_eV": -0.5}, "Ni 3d": {"electrons_per_atom": 9.0, "centre_eV": -1.56, "lower_mark_eV": -2.5, "upper_mark_eV": -0.7}}, "states_at_the_fermi_level_per_eV_per_atom": 0.55, "mean_states_per_eV_per_atom_in_ranges_from_the_fermi_level": {"−1.5 to 0 eV": 1.77, "−0.3 to 0 eV": 0.64, "0 to 0.3 eV": 0.52, "0 to 1.5 eV": 0.64}, "shares_at_the_fermi_level_percent": {"Ni 3d": 40, "La 5d": 29, "La 4f": 2, "the rest": 28}, "states_at_the_fermi_level_per_eV_per_atom_of_its_element": {"La 5d": 0.64, "La 4f": 0.052, "Ni 3d": 0.44}}, "structure": {"cell": {"a": 4.403, "c": 9.311}, "sites": [["La", "2c", "1/3", "2/3", 0.25], ["Mg", "2a", 0, 0, 0], ["Ni", "4f", "1/3", "2/3", 0.544]], "relaxed_in": "r²SCAN", "starting_structure": "a calculated one from the Alexandria database"}, "ground_state": {"method": "r²SCAN", "program": "our DFT code", "energy_above_hull_meV_per_atom": 67, "magnetic_order": "none"}, "notes_on_the_results": {"notes": ["Within 1.5 eV of the Fermi level the density of states, per eV and atom and averaged over about 0.1 eV, is highest (3.74) at −1.45 eV. It stays above half of that from −2.33 to −1.27 eV, which reaches beyond those 1.5 eV. Within 1.5 eV of the Fermi level it is lowest (0.52) at +0.15 eV.", "The remaining notes are on the crystal's structure and ground state.", "Another structure of this formula, one from Alexandria in space group Pnma, lies 31 meV per atom below the crystal."]}, "run_times": {"this_property": ["Our DFT code, r²SCAN single point with density of states (8 atoms, 324 k-points, 2,023-point k-mesh for the density of states): 46 s on 4 vCPUs (Intel Xeon)."]}}